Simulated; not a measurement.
{"formula": "CuRh5S8", "space_group": "F-43m", "property": "band gap", "method": {"name": "HSE06, without phonons or spin–orbit coupling", "program": "dft", "known_error": "In our tests HSE06 left no gap in two magnets that are measured to have one of about 1 eV or more."}, "notes": ["The calculation keeps the crystal's symmetry, so it could miss a gap that needs orbitals or charges to order, or atoms to pair.", "Spin–orbit coupling, which is left out, can open a gap in a partly filled 4d or 5d shell.", "An atomic sphere holds only a third to three quarters of a 4d or 5d ion's spin.", "The remaining notes are on the crystal's structure and ground state.", "r²SCAN can give a metal moments that are too large, or that the real one lacks, and can choose the wrong order."], "caution": "The crystal's structure or ground state is in some doubt; see the notes after the results.", "values": {"band_gap_eV": 0.0, "sizes_of_the_largest_moments_within_atomic_spheres_μB": {"Rh": 1.05}}, "structure": {"cell": {"a": 9.829}, "sites": [["Cu", "4a", 0, 0, 0], ["Rh", "4c", 0.25, 0.25, 0.25], ["Rh", "16e", 0.626, 0.626, 0.626], ["S", "16e", 0.3846, 0.3846, 0.3846], ["S", "16e", 0.866, 0.866, 0.866]], "relaxed_in": "r²SCAN", "starting_structure": "a calculated one from the Alexandria database"}, "ground_state": {"method": "r²SCAN", "program": "dft", "energy_above_hull_meV_per_atom": 40, "band_gap_eV": 0.0, "magnetic_order": "antiferromagnetic", "kind_of_order_is_decided_in_this_method": false}, "notes_on_the_results": {"notes": ["The remaining notes are on the crystal's structure and ground state.", "The magnetic order is undecided, since the lowest states are too close to rank with confidence.", "The Rh ions lie on a symmetry axis and, by a rough count from the net moment, may have their d level partly filled. Uniform strains that split it led to no clearly lower state, but no run started from a Jahn–Teller distortion that alternates from ion to ion. So r²SCAN could have missed a gap that needs such a distortion, or an order of the orbitals or charges.", "The ground state leaves out spin–orbit coupling, which is strong on Rh, and can change or remove the moments, and with them the order and any gap."]}, "run_times": {"this_property": ["HSE06 single point with band energies, 2 runs (28 atoms, 32 k-points, bands at 3 k-points, spin-polarised): 1.8 to 2.5 min each on 32 vCPUs.", "PBEsol+U single point, 4 runs (28 atoms, 8 k-points, spin-polarised): 13 to 25 s each on 4 vCPUs (AMD EPYC), summing to 72 s.", "PBEsol+U search for the lowest filling of the orbitals (28 atoms, 8 k-points, spin-polarised, light settings): 43 s on 4 vCPUs (AMD EPYC).", "Together these used 2.4 vCPU-hours."]}}